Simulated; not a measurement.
{"formula": "CaNi2O4", "space_group": "Pnma", "property": "orbital make-up of the electronic states", "method": {"name": "r²SCAN+U (U = 2.4 eV on Ni), with Löwdin's projections of the states", "program": "our DFT code", "known_error": "In our tests on eleven compounds of Cr to Ni, VASP's U, which acts on other orbitals than our DFT code's, gave the d states 1 to 9 points more of the valence edge, in one made the lowest empty state another band's, and moved the d states' centre up by up to 0.4 eV and the anion's p down by up to 0.6 in the five where those were compared, while another choice of orbitals often changes a share by 10 to 60% of itself."}, "notes": ["Our DFT code projects the states on free atoms' orbitals, made orthogonal by Löwdin's method, and our own script averages over energy, so counts and shares are approximate.", "A shell's centre is the mean energy of the middle 80% of its filled states, over all its element's atoms, and its marks are the means around their 10% and 90% points. Its count includes its share of the bonds, so a formally empty shell has one too.", "What a shell has below the lowest energy that is counted, as in the 2s bands of N, O and F, is left out, so its count can be short.", "Energies are from the Fermi level, and states are counted down to −12 eV. A shell may have gaps between its marks, so its centre is a mean and needn't be a level. Weight in a distant band can pull a mark far out, and the centre too.", "The U lowers the filled states of the shell that it acts on and raises the empty ones, so these figures depend on its size.", "Densities of states are of both spins, and are converged to about 5%, except beside narrow peaks and in dips. Those at the Fermi level are averaged over about 0.1 eV, so beside a steep edge they take in its tail.", "The rest of the states lies in shells that aren't named, such as most elements' outer s, or in no orbital, as between the atoms. Most metals' empty p shells aren't projected on, so their neighbours' counts and shares take in part of that weight.", "The empty d shell of Ca is projected on for the shares, and not for the counts.", "The d shell of Ca is wide enough to take in part of the neighbours' states, so its weight at the Fermi level can be too high.", "The remaining notes are on the crystal's structure and ground state.", "r²SCAN+U can choose the wrong magnetic order, or give one to a crystal that really has none."], "caution": "The crystal's structure or ground state is in some doubt; see the notes after the results.", "values": {"filled_shells": {"Ni 3d": {"electrons_per_atom": 8.1, "centre_eV": -3.62, "lower_mark_eV": -5.9, "upper_mark_eV": -1.5}, "O 2p": {"electrons_per_atom": 5.1, "centre_eV": -3.39, "lower_mark_eV": -6.0, "upper_mark_eV": -1.1}}, "states_at_the_fermi_level_per_eV_per_atom": 0.28, "mean_states_per_eV_per_atom_in_ranges_from_the_fermi_level": {"−1.5 to 0 eV": 0.47, "−0.3 to 0 eV": 0.25, "0 to 0.3 eV": 0.29, "0 to 1.5 eV": 0.19}, "shares_at_the_fermi_level_percent": {"O 2p": 66, "Ni 3d": 29, "Ca 3d": 2, "the rest": 3}, "states_at_the_fermi_level_per_eV_per_atom_of_its_element": {"Ca 3d": 0.044, "Ni 3d": 0.28, "O 2p": 0.32}}, "structure": {"cell": {"a": 8.912, "b": 2.981, "c": 10.395}, "sites": [["Ca", "4c", 0.2432, 0.25, 0.1603], ["Ni", "4c", 0.0607, 0.25, 0.3878], ["Ni", "4c", 0.0829, 0.25, 0.9003], ["O", "4c", 0.0808, 0.25, 0.5744], ["O", "4c", 0.2919, 0.25, 0.842], ["O", "4c", 0.3855, 0.25, 0.5234], ["O", "4c", 0.4742, 0.25, 0.2868]], "relaxed_in": "r²SCAN+U (U = 2.4 eV on Ni)", "starting_structure": "a calculated one from the Materials Project"}, "ground_state": {"method": "r²SCAN+U", "program": "our DFT code", "energy_above_hull_meV_per_atom": 10, "magnetic_order": "ferromagnetic"}, "notes_on_the_results": {"notes": ["Within 1.5 eV of the Fermi level the density of states, per eV and atom and averaged over about 0.1 eV, is highest (1.06) at −1.45 eV. Within 1.5 eV of the Fermi level it is lowest (0.000) at the upper end of that range.", "The remaining notes are on the crystal's structure and ground state.", "The electrons with a U may settle in several states, and this is the lowest that a search found in this cell.", "The crystal comes out as a metal with its U, which suits insulators: a U favours moments, and an order of charges or orbitals that would open a gap can be missed."]}, "run_times": {"this_property": ["Our DFT code, r²SCAN+U single point with density of states, 2 runs (28 atoms, 192 k-points, 1,232-point k-mesh for the density of states, spin-polarised): 3.9 to 6.3 min each on 16 vCPUs (AMD EPYC).", "Of these, the runs added for the analysis of the shells (methods run: r²SCAN+U) used 63 vCPU-minutes.", "Of these, the runs added for the analysis of the Fermi level (methods run: r²SCAN+U) used 1.7 vCPU-hours.", "A calculation may also rest on runs that weren't added for it."]}}